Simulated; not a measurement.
{"formula": "Ag2GeTeS2", "space_group": "Imm2", "property": "point defect", "of": {"defect": "Ho on Ag's site"}, "method": {"name": "HSE06 supercell at one k-point, with the atoms held where r²SCAN+rVV10 left them after a search in PBEsol, and corrected for its size, with the 4f electrons of Ho held in the core, as many as Ho³⁺ has", "program": "VASP 6.6.1, with our DFT code for the band gap and the permittivities, and pydefect 0.10.1 for the correction", "known_error": "This sort of defect wasn't checked systematically, but donors' levels deeper than 0.1 eV were 0.3 eV from measured ones on average, and anion vacancies' 0.5 eV; any level at which the 4f shell of Ho gains or loses an electron is missing, and so is any charge that needs one."}, "notes": ["Only the nearest neighbours are listed, so longer bonds may be left out.", "The remaining notes are on the crystal's structure and ground state.", "r²SCAN+rVV10 puts Cu's and Ag's filled d levels too high, so such a compound's gap is typically 0.6 to 1.1 eV too narrow, and can close."], "caution": "Some of these results are doubtful; see the notes after them.", "values": {"host_band_gap_eV": 0.98}, "structure": {"cell": {"a": 4.113, "b": 11.938, "c": 6.065}, "sites": [["Ag", "4d", 0, 0.3204, 0], ["Ge", "2a", 0, 0, 0.0779], ["Te", "2b", 0, 0.5, 0.3006], ["S", "4d", 0, 0.1577, 0.2643]], "relaxed_in": "r²SCAN+rVV10", "starting_structure": "a calculated one, made by putting other elements into a structure from the Materials Project or the Crystallography Open Database and relaxing it with the learned potential PET-OMat"}, "ground_state": {"method": "r²SCAN+rVV10", "program": "our DFT code", "energy_above_hull_meV_per_atom": 37, "magnetic_order": "none"}, "notes_on_the_results": {"notes": ["Charges from +2 to −2 were calculated, in a supercell of 48 atoms whose images lie 10.2 Å apart. There, at one mean-value k-point, away from Γ, VASP relaxed 19 defect structures with PBEsol, and then, with r²SCAN+rVV10, the best at each charge that the defect held. A relaxation stops, often at its first step in the second functional, once it is predicted to gain under 4 meV more in the first or 8 meV in the second, and that gain is counted. One that runs out of steps may have up to 50 meV left. The size correction (after Kumagai and Oba) uses a static permittivity of 9.9 to 12.3 by axis, from our DFT code's perturbation theory with r²SCAN. That functional gives this crystal a direct gap of only 0.42 eV, so the permittivity is a rough one, from a coarse k-mesh that avoids the points of high symmetry.", "VASP then ran HSE06 on five of the defect's structures and on the perfect cell, with the atoms held. Those are the states that were stable in r²SCAN or might become so, and the hybrid hasn't tested any other charge. The valence-band top is the perfect cell's highest level, moved by r²SCAN's step from its k-point to the true top, and the gap of 1.0 eV is HSE06's by our DFT code. These values leave out spin–orbit coupling, which hardly changes the ground state's gap.", "As the Fermi level rises through the gap, the defect's charge seems to go from +2 to 0. (+2/0) isn't settled: at a charge of +1, the search for a trapped electron found only one that has at most a quarter of its orbital on any one atom, and whose depth this method can't give. Whatever that state's energy, the charges +2 and 0 cross 0.83 eV above the valence-band top and 0.15 eV below the conduction-band bottom. The charge of 0 may not be stable at all, since the state at a charge of +1 may lie lower. No negative state was found to be stable in the gap (though the crossing (0/−1) lies only 0.23 eV inside the conduction band).", "Counting from the valence-band top, the study from r²SCAN+rVV10's energies, in the same gap, has (+2/0) at 0.78 eV.", "At a charge of +2, it has 3 S at 2.59 to 2.63 Å and 1 Te at 3.25 Å, where Ag had 3 S at 2.52 Å and 1 Te at 2.81 Å, and lies 0.8 Å off the site. At a charge of 0, it has 3 S at 2.59 to 2.66 Å and 2 Te at 2.97 to 3.22 Å, where Ag had 3 S at 2.52 Å and 1 Te at 2.81 Å, and lies 0.7 Å off the site, and one Te atom has moved 1.1 Å towards the defect's site.", "At a charge of 0 and −2 at least one starting structure didn't settle, or rearranged the whole cell, and is left out. The 4f electrons of Ho are held in the core, so any band edge, level or trapping that they would bring is left out.", "These further numbers aren't settled. By HSE06's own states, at +2, +1, 0, −1 and −2, (+2/+1) lies 0.02 eV inside the conduction band."]}, "run_times": {"this_property": ["Our DFT code, r²SCAN single point, 2 runs (6 atoms): 9 s (64 k-points) and 15 s (240 k-points) on 4 vCPUs (AMD EPYC).", "Our DFT code, r²SCAN single point with band energies, 2 runs (6 atoms, 144 k-points): 9 s (bands at 4 k-points) and 29 s (bands at 162 k-points) on 4 vCPUs (AMD EPYC).", "Our DFT code, HSE06 single point with band energies (6 atoms, 135 k-points, bands at 1 k-point): 70 s on 16 vCPUs (AMD EPYC).", "Our DFT code, HSE06 single point (6 atoms, 135 k-points): 60 s on 16 vCPUs (AMD EPYC).", "Our DFT code, r²SCAN single point with band energies (6 atoms, 135 k-points, bands at 4 k-points): 11 s on 4 vCPUs (Intel Xeon 6975P-C).", "Our DFT code, r²SCAN DFPT permittivity and Born charges with their ground state (6 atoms, 48 k-points): 1.7 min on 4 vCPUs (AMD EPYC).", "Our DFT code, r²SCAN DFPT Γ-point phonons with their ground state (6 atoms, 48 k-points): 5.9 min on 4 vCPUs (AMD EPYC 9R45).", "pydefect, finite-size charge corrections, 25 runs: 2 to 3 s each on 4 vCPUs, summing to 56 s.", "Its runs, timed or not, include those on the perfect crystal, and the semilocal search for the defect's structures."]}}